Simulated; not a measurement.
{"formula": "MgTiRh2", "space_group": "Fm-3m", "property": "relaxed structure and formation energy", "method": {"name": "r²SCAN", "program": "dft", "known_error": "On alloys and other crystals with few anions or none in our tests, it missed measured formation enthalpies by 0.05 eV per atom and volumes by 1.5% on average. Its competing phases and elements may have used any of our builds. Put on one zero, their energies agreed within 0.13 meV per atom in nine of ten, but about one magnetic run in fifty ended in another state."}, "notes": ["A learned potential took the relaxation's first steps, and DFT finished it. No distortion of lower symmetry was looked for, except any that an order of spins or orbitals brings, so the crystal may be unstable against one.", "The hull is built from a list of measured and predicted phases of these elements, in the same method. Most of those were relaxed by a learned potential and then loosely by DFT, which in a few left the potential's cell as it was.", "In our tests the cohesive energies of 22 transition metals missed by 0.4 eV per atom on average, and a compound carries its elements' errors in proportion.", "The states at the Fermi level are averaged over about 0.1 eV.", "The formation energy is relative to hcp Mg, ω-Ti (lower in r²SCAN than its usual form) and fcc Rh.", "The relaxed crystal is itself among the listed phases, one from the Materials Project."], "caution": "Some of these results are doubtful; see the notes after them.", "values": {"formation_energy_eV_per_atom": -0.827, "energy_above_hull_meV_per_atom": 10, "cohesive_energy_eV_per_atom": 5.15, "band_gap_eV": 0.0, "states_at_fermi_level_per_eV_per_atom": 0.14, "unenhanced_sommerfeld_coefficient_mJ_per_K2_per_mol_of_atoms": 0.33, "density_g_per_cm3": 7.97, "volume_Å3_per_atom": 14.48, "magnetic_order": "none", "dimensions_of_bonding": 3, "is_polar": false, "nearest_neighbours_Å": {"Mg–Rh": 2.66, "Ti–Rh": 2.66}, "neighbours": {"Mg": "8 Rh at 2.66 Å and 6 Ti at 3.07 Å", "Ti": "8 Rh at 2.66 Å and 6 Mg at 3.07 Å", "Rh": "4 Mg at 2.66 Å, 4 Ti at 2.66 Å and 6 Rh at 3.07 Å"}, "lowest_mixture_of_other_formulas": [{"formula": "Mg2TiRh3", "space_group": "Cmmm", "share_of_atoms": 0.5, "formation_energy_eV_per_atom": -0.755, "structure_is_from": "Alexandria"}, {"formula": "MgTi2Rh3", "space_group": "P4/mmm", "share_of_atoms": 0.5, "formation_energy_eV_per_atom": -0.824, "structure_is_from": "OQMD"}], "energy_above_that_mixture_meV_per_atom": -38}, "structure": {"cell": {"a": 6.142}, "sites": [["Mg", "4a", 0, 0, 0], ["Ti", "4b", 0.5, 0.5, 0.5], ["Rh", "8c", 0.25, 0.25, 0.25]], "relaxed_in": "r²SCAN", "before_relaxation": {"source": "a calculated one from the Open Quantum Materials Database", "space_group": "Fm-3m", "cell": {"a": 6.168}, "sites": [["Mg", "4a", 0, 0, 0], ["Ti", "4b", 0.5, 0.5, 0.5], ["Rh", "8c", 0.25, 0.25, 0.25]]}}, "notes_on_the_results": {"notes": ["The crystal lies 10 meV per atom above another structure of this formula, one from OQMD in space group P4/mmm. That structure has a formation energy of −0.838 eV per atom and 14.7 Å³ per atom, and is listed with 4 atoms in its primitive cell. On its own mesh of k-points, that structure's gap is zero in r²SCAN.", "No lower state came from starting with parallel spins.", "Its electrons could fill whole bands, but these overlap the next by at least 0.71 eV."]}, "run_times": {"relaxation_and_ground_state": ["The learned potential PET-MAD, first guess at the structure, which DFT may not use (4 atoms): 12 s on 4 vCPUs (AMD EPYC).", "r²SCAN single point, 4 runs (4 atoms): from 4 s (8×8×8 k-mesh, light settings) to 6 s (8×8×8 k-mesh, spin-polarised, light settings) on 4 vCPUs (AMD EPYC), summing to 20 s.", "r²SCAN relaxation, 2 runs (4 atoms, 4 steps): 7 s (9×9×9 k-mesh) and 13 s (15×15×15 k-mesh) on 4 vCPUs (AMD EPYC).", "r²SCAN single point with band energies (4 atoms, 9×9×9 k-mesh, bands at 132 k-points): 7 s on 4 vCPUs (AMD EPYC).", "Together these used 3.9 vCPU-minutes."]}}